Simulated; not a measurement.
{"material": "amorphous As₂₄Te₇₆", "nominal_atomic_percent": {"As": 24.0, "Te": 76.0}, "how_its_cells_were_made": "A learned potential (a NEP) made 4 melts of about 100 atoms. Molecular dynamics on the forces of r²SCAN+rVV10, by the DFT code at Γ and a low cutoff, cooled them from 1200 to 300 K at 14 K/ps, under 0.3 GPa. The same functional and build, without spin, then relaxed each glass's atoms and volume at 0 K. The load was chosen to bring six trial glasses near their measured densities when a learned potential cooled them. So fast a quench leaves more disorder than a real glass has, and keeps some of its melt's bonds. The composition may really crystallise or unmix.", "cell": "Number 4 of 4. One cell's values scatter about the glass's.", "atoms_in_the_cell": {"As": 24, "Te": 76}, "structure": {"method": "A quench on DFT's forces, last relaxed in r²SCAN+rVV10 by the DFT code.", "cubic_cell_side_angstrom": 15.15, "positions_angstrom": {"As": [[11.01, 2.85, 4.58], [10.58, 7.78, 11.88], [1.13, 3.87, 10.0], [9.44, 2.03, 2.87], [5.61, 7.86, 10.1], [8.99, 0.2, 8.32], [11.35, 4.69, 10.07], [10.11, 10.01, 12.98], [5.35, 11.31, 3.17], [13.12, 8.52, 5.87], [1.4, 11.36, 5.26], [0.71, 1.2, 13.81], [6.39, 13.51, 2.73], [14.91, 14.41, 10.88], [5.86, 10.62, 14.96], [0.56, 11.2, 7.57], [1.19, 3.58, 13.25], [12.5, 10.03, 13.71], [5.28, 13.8, 0.53], [10.6, 0.55, 6.49], [9.29, 10.2, 5.4], [9.17, 4.13, 11.13], [15.08, 2.52, 1.57], [13.02, 4.74, 11.91]], "Te": [[13.7, 9.66, 11.32], [8.21, 14.13, 11.32], [1.84, 1.67, 6.67], [8.36, 12.03, 1.79], [10.67, 0.83, 10.27], [7.18, 4.99, 4.83], [2.22, 9.09, 4.14], [6.64, 3.69, 0.96], [2.23, 0.38, 3.11], [5.37, 4.86, 7.06], [0.62, 7.69, 13.46], [4.85, 5.4, 14.43], [4.17, 2.24, 5.0], [3.8, 0.83, 0.91], [3.34, 7.78, 13.02], [5.28, 11.48, 5.8], [14.8, 6.02, 10.41], [10.01, 11.17, 10.59], [0.82, 4.11, 7.38], [6.74, 9.83, 8.82], [8.54, 12.38, 6.7], [4.74, 6.27, 3.36], [12.09, 4.85, 3.22], [3.08, 12.05, 2.08], [2.88, 10.77, 8.72], [10.65, 8.19, 2.52], [0.09, 9.33, 0.58], [3.24, 3.96, 3.03], [1.55, 11.35, 11.56], [12.16, 6.56, 13.61], [7.27, 8.7, 6.3], [11.08, 7.05, 8.92], [10.63, 12.85, 3.21], [4.1, 13.47, 8.96], [3.79, 7.13, 6.01], [9.93, 2.85, 13.35], [7.13, 8.29, 14.9], [3.86, 3.15, 13.13], [12.75, 2.29, 8.83], [4.05, 13.98, 6.2], [8.32, 6.43, 12.15], [14.16, 11.17, 4.22], [5.89, 10.89, 12.34], [2.05, 0.4, 11.64], [3.19, 7.37, 9.0], [6.31, 0.88, 12.13], [7.28, 2.14, 7.86], [15.02, 14.38, 1.87], [5.22, 1.1, 9.5], [12.64, 11.93, 10.19], [11.53, 10.67, 1.52], [8.81, 0.02, 4.56], [7.41, 0.33, 15.09], [12.85, 12.63, 14.02], [11.99, 6.16, 6.41], [7.87, 7.85, 2.37], [11.27, 13.19, 7.05], [12.82, 2.82, 0.27], [0.45, 12.3, 14.14], [14.42, 0.06, 8.37], [11.24, 9.86, 7.18], [3.56, 4.81, 10.31], [13.6, 0.92, 12.5], [6.99, 5.81, 9.2], [9.44, 3.94, 6.4], [9.13, 4.56, 0.21], [14.85, 8.73, 7.87], [13.99, 7.45, 2.23], [3.37, 9.84, 0.22], [14.44, 3.63, 3.93], [11.36, 0.77, 1.51], [0.66, 6.76, 4.24], [0.68, 4.78, 0.33], [13.83, 13.92, 4.29], [3.83, 12.86, 12.23], [8.75, 13.27, 14.02]]}}, "density": {"method": "The volume that r²SCAN+rVV10 gave in the DFT code, after its own quench.", "known_error": "It wasn't checked against measurements of glasses with Sb or Te.", "g_per_cm3": 5.49}, "thermal_conductivity": {"method": "Calculated by the harmonic theory of Allen and Feldman, in r²SCAN+rVV10 without spin, by a plane-wave PAW code. That relaxed the cell's atoms again at its volume, to 0.003 eV/Å, and found its force constants by perturbation theory, at 300 eV and Γ. They were interpolated to 4×4×4 wavevectors, with the long-ranged forces of the Born charges. A mode's diffusivity sums its couplings to the others by the heat flux, and we gave that sum's delta function a Gaussian's standard deviation of 0.27 meV, which is four spacings of the lower half of the modes. The modes have Bose–Einstein statistics, and the structure is frozen at every temperature. Anharmonicity, the long free paths of sound waves, any electrons' heat and a film's interfaces are left out.", "known_error": "It usually reads low, and it failed its check on changes. For about 35 chalcogenide glasses and films at room temperature, it gave a median of about 0.75 of the measured value, and 0.6 to 1.15 for eight in ten. Most bulk selenides read about 0.7, as did Ge₂Sb₂Te₅, the best-measured film, while one laboratory's films and two Te-rich glasses mostly read high. It followed the changes among bulk Ge–Ga–Se glasses, but among like tellurides it did worse than assuming none. Other temperatures are unchecked, and many such glasses soften or crystallise below 600 K. Those checks were on cells that learned potentials had cooled, and none has tested cells that DFT cooled.", "at_300_k_w_per_m_k": 0.131, "along_x_y_and_z_at_300_k_w_per_m_k": [0.138, 0.131, 0.124], "by_temperature_w_per_m_k": {"100 K": 0.124, "150 K": 0.128, "200 K": 0.13, "250 K": 0.131, "300 K": 0.131, "400 K": 0.131, "500 K": 0.132, "600 K": 0.132}}, "run_times": ["r²SCAN+rVV10 relaxation, perturbation theory with a field and Allen–Feldman sums in the DFT code (100 atoms): 2,691 s on 16 vCPUs (Intel Xeon)."]}